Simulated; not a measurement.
{"material": "Al0.75Sc0.25N with Gd on 16.7% of the cation sites, stress-free", "series": ["Wurtzites with 8 Gd on cation sites, in a cell of 48 formula units, stress-free: the host changes", "Al0.75Sc0.25N with 8 X on cation sites, in a cell of 48 formula units, stress-free: the element X changes", "Al0.75Sc0.25N with n Gd on cation sites, in a cell of 48 formula units, stress-free: the number n changes"], "method": "Plane-wave PAW DFT in our DFT code, with static nuclei, in a neutral periodic cell of 48 formula units, Al28Sc12Gd8N48. Structures were searched with the learned potential PET-MAD, which also proposed the steps, and relaxed on r²SCAN+rVV10's forces at the k-point (¼, ¼, ¼). Values in r²SCAN, PBEsol and LDA are each relaxed again in that functional, on its own lattice, and HSE06's are single points on the r²SCAN+rVV10 structures. Energies, gaps and charges are taken on four k-points that include Γ, after a search for lower electronic states, which also tries spin in the main method, and in the others if the gap is narrow. A gap is between the last filled and the first empty level there, a defect's included. The smooth cutoff is centred at 570 eV, or 510 eV in HSE06. The cell's size and c/a are free, and it keeps its hexagonal shape. The cations are in one fixed quasi-random arrangement. The 4f shell of Gd is held in the core. Coordinations are Hoppe's effective ones, with their weighted bond lengths. The dopants' and vacancies' sites aren't searched again in the reversed state, so it can differ in energy. Uniform reversal is a climbing elastic band on which the columns of atoms along c are held in step. The atoms are otherwise free. A barrier is its top over the starting state. That top wasn't tested for a second unstable direction, so a lower way may lie beside it. The polarisation is half the charge that a reversal moves along c, by Berry phases. Those phases, and the images' and the reversed state's energies, are at (¼, ¼, ¼). The steepest slope is the field along c at which the band's own path would run downhill throughout. Nothing is relaxed in a field, so it only estimates the intrinsic coercive field. Real films switch by nuclei and moving walls, at lower fields. The free path holds no atoms, and its barrier depends on the cell's size. It was searched with PET-MAD, on which its way between the saddles rests. The other methods have only the saddle that is highest in the main one.", "known_errors": ["The checks against measurements give mean differences, for r²SCAN+rVV10 unless another method is named. Our marks were set beforehand. A value's is in brackets, and changes between compositions or stresses have to be within 50% of their size, with 80% going the right way.", "The polarisation, against the remanent one of AlScN, AlBN, AlYN, AlGdN, GaScN and ZnMgO films: 7% off on 15 values (mark 10%); the changes are 37% off; 6 of 6 go the right way. This met our marks.", "The steepest slope of a uniform reversal's energy against its polarisation, in stress-free cells, against alloy films' coercive fields: 4.0 times as large on 9 values (mark 50%). This missed our marks. In clamped AlScN it's 6 times. Films switch by nuclei and moving walls.", "That slope's relative changes, against those of coercive fields: the changes are 39% off; 12 of 14 go the right way. This met our marks.", "Barriers have no measured values. Other dopants weren't checked, nor the effects of vacancies.", "VASP's r²SCAN+rVV10 differs by 1% on 6 barriers (of 228 meV per formula unit on average).", "In undoped crystals, on 24 barriers (of 409 meV per formula unit on average), the differences from the RPA are 3% for r²SCAN+rVV10, 4% for r²SCAN, 8% for PBEsol, 4% for LDA and 2% for HSE06.", "The free path is searched twice, the second time harder, and the lower sound one is kept. ", "Our DFT code warns that the Berry phases' mesh is coarse, but 2×2×4 k-points changed 7 polarisations by 0.2% at most.", "Another quasi-random arrangement of the dopants changed 12 uniform barriers by 4% on average, and 19 meV per formula unit at most."], "starting_state": {"r²SCAN+rVV10": {"a_A": 3.352, "c_A": 5.103, "c_over_a": 1.522, "mean_u": 0.3972, "least_and_most_buckling_of_a_column_A": [0.26, 0.69], "volume_per_cation_site_A3": 24.83, "by_element": {"Al": {"coordination": 3.9, "bond_A": 1.918, "bader_charge_e": 2.48}, "Gd": {"coordination": 4.1, "bond_A": 2.245, "bader_charge_e": 1.86}, "Sc": {"coordination": 4.0, "bond_A": 2.098, "bader_charge_e": 1.88}, "N": {"coordination": 3.5, "bond_A": 1.972, "bader_charge_e": -2.23}}}, "gap_eV": {"r²SCAN+rVV10": 3.23, "HSE06": 4.02}}, "uniform_reversal": {"by the layered hexagonal structure": {"motion": "Each buckled layer flattens, and buckles the other way.", "barrier_meV_per_formula_unit": {"r²SCAN+rVV10": 142.2, "r²SCAN": 151.1, "PBEsol": 103.0, "LDA": 99.3, "HSE06": 139.2}, "polarisation_uC_per_cm2": {"r²SCAN+rVV10": 102.6, "r²SCAN": 103.0, "PBEsol": 100.7, "LDA": 101.3}, "steepest_slope_as_a_field_there_and_back_MV_per_cm": {"r²SCAN+rVV10": [16.4, 18.1], "r²SCAN": [17.2, 19.0], "PBEsol": [12.3, 13.9], "LDA": [12.1, 13.8]}, "reversed_state's_energy_meV_per_formula_unit": {"r²SCAN+rVV10": -2.9, "r²SCAN": -3.2, "PBEsol": -2.5, "LDA": -2.1}, "r²SCAN+rVV10": {"anions'_mean_travel_against_the_cations_A": 1.056, "effective_charge_of_an_anion_over_that_travel_e": -3.01, "images": {"charge_switched_uC_per_cm2": [0.0, 6.3, 14.7, 26.5, 44.4, 71.0, 106.9, 139.0, 163.1, 179.9, 191.1, 199.2, 205.1], "energy_meV_per_formula_unit": [0.0, 6.5, 25.5, 55.1, 92.5, 126.7, 141.2, 127.9, 94.4, 55.5, 24.3, 4.1, -2.9], "largest_force_left_eV_per_A": 0.03}}, "top": {"r²SCAN+rVV10": {"a_A": 3.515, "c_A": 4.48, "c_over_a": 1.275, "mean_u": 0.5044, "least_and_most_buckling_of_a_column_A": [-0.04, 0.01], "volume_per_cation_site_A3": 23.97, "by_element": {"Al": {"coordination": 4.1, "bond_A": 1.978, "bader_charge_e": 2.49}, "Gd": {"coordination": 4.8, "bond_A": 2.271, "bader_charge_e": 1.86}, "Sc": {"coordination": 4.7, "bond_A": 2.127, "bader_charge_e": 1.89}, "N": {"coordination": 4.1, "bond_A": 2.038, "bader_charge_e": -2.23}}}, "gap_eV": {"r²SCAN+rVV10": 1.57, "HSE06": 2.3}}}}, "lowest_free_path_found": {"search": "PET-MAD relaxed 10 paths, towards 1 reversed state. The one that was kept, by its r²SCAN+rVV10 top, began as the route by the layered hexagonal structure, taken by single columns. It has 19 high summits in PET-MAD, of which r²SCAN+rVV10 refined 2.", "barrier_meV_per_formula_unit": {"r²SCAN+rVV10": 48.6, "r²SCAN": 46.4, "PBEsol": 45.4, "LDA": 47.5, "HSE06": 43.6}, "r²SCAN+rVV10": {"barrier_eV_per_cell": 2.33, "barrier_over_the_lowest_uniform_one": 0.34, "columns_at_the_top": {"under a fifth of the way": 13, "on their way": 2, "over four fifths of the way": 9}}, "top": {"r²SCAN+rVV10": {"a_A": 3.38, "c_A": 5.07, "c_over_a": 1.5, "mean_u": 0.484, "least_and_most_buckling_of_a_column_A": [-0.66, 0.67], "volume_per_cation_site_A3": 25.08, "by_element": {"Al": {"coordination": 3.9, "bond_A": 1.914, "bader_charge_e": 2.48}, "Gd": {"coordination": 4.3, "bond_A": 2.266, "bader_charge_e": 1.88}, "Sc": {"coordination": 4.0, "bond_A": 2.099, "bader_charge_e": 1.89}, "N": {"coordination": 3.5, "bond_A": 1.968, "bader_charge_e": -2.23}}}, "gap_eV": {"r²SCAN+rVV10": 2.89, "HSE06": 3.65}}}, "changes": {"from": "AlN with Sc on 25% of the cation sites, stress-free", "the barrier to uniform reversal by the layered hexagonal structure, in meV per formula unit": {"r²SCAN+rVV10": 24.8, "r²SCAN": 24.3, "PBEsol": 17.6, "LDA": 19.5, "HSE06": 23.9, "methods_agree_on_the_sign": "yes"}, "the barrier on the lowest free path found, in meV per formula unit": {"r²SCAN+rVV10": -26.6, "r²SCAN": -26.8, "PBEsol": -26.0, "LDA": -25.9, "HSE06": -28.7, "methods_agree_on_the_sign": "yes"}, "the polarisation that reverses by the layered hexagonal structure, in μC/cm²": {"r²SCAN+rVV10": -14.3, "r²SCAN": -14.3, "PBEsol": -14.9, "LDA": -15.3, "methods_agree_on_the_sign": "yes"}}, "r²SCAN+rVV10_structure_at_the_top_by_the_layered_hexagonal_structure": {"cell_A": [[10.545, 0.0, 0.0], [0.0, 12.177, 0.0], [0.0, 0.0, 8.96]], "fractional_positions": {"Al": "0.0004 0.0014 0.9803; 0.1628 0.2417 0.9795; 0.9990 0.1562 0.2133; 0.1741 0.4123 0.2139; 0.9986 0.0002 0.4678; 0.9967 0.1517 0.7335; 0.0049 0.4962 0.9853; 0.1611 0.9241 0.2251; 0.0089 0.5019 0.4626; 0.1646 0.7580 0.4772; 0.0011 0.6757 0.7302; 0.1575 0.9210 0.7215; 0.3379 0.1654 0.2177; 0.4962 0.4083 0.2287; 0.5105 0.2484 0.4659; 0.3365 0.5019 0.9810; 0.4935 0.7572 0.9802; 0.4952 0.9219 0.2117; 0.4860 0.7523 0.4645; 0.4926 0.9205 0.7357; 0.8460 0.2393 0.9866; 0.6705 0.1676 0.2109; 0.8364 0.2389 0.4591; 0.6746 0.1633 0.7382; 0.8318 0.7610 0.9734; 0.8346 0.9262 0.2107; 0.6575 0.4942 0.4612; 0.8436 0.9250 0.7395", "Gd": "0.1636 0.2434 0.4661; 0.1676 0.4188 0.7334; 0.9993 0.6704 0.2200; 0.6633 0.0084 0.4750; 0.8451 0.4014 0.7167; 0.6709 0.4968 0.9802; 0.8332 0.7550 0.4792; 0.6594 0.6750 0.7234", "Sc": "0.1607 0.7579 0.9661; 0.3231 0.9989 0.9773; 0.5013 0.2489 0.9810; 0.3314 0.9928 0.4702; 0.3377 0.1614 0.7271; 0.5011 0.4074 0.7122; 0.3302 0.6732 0.2191; 0.3365 0.5053 0.4623; 0.3282 0.6767 0.7225; 0.6681 0.9993 0.9751; 0.8439 0.4026 0.2286; 0.6538 0.6760 0.2231", "N": "0.9994 0.9985 0.2202; 0.1689 0.2440 0.2079; 0.9830 0.1523 0.4653; 0.1633 0.4268 0.4605; 0.0019 0.9989 0.7327; 0.1513 0.2304 0.7422; 0.0021 0.1593 0.9880; 0.1720 0.4175 0.9909; 0.0163 0.4880 0.2196; 0.1725 0.7712 0.2269; 0.0181 0.6609 0.4883; 0.1508 0.9168 0.4735; 0.0013 0.5236 0.7337; 0.1537 0.7644 0.7241; 0.9875 0.6640 0.9668; 0.1517 0.9244 0.9781; 0.3290 0.0037 0.2240; 0.5023 0.2453 0.2234; 0.3591 0.1645 0.4709; 0.5038 0.4056 0.4641; 0.3269 0.9901 0.7265; 0.5171 0.2367 0.7267; 0.3259 0.1699 0.9789; 0.4835 0.4158 0.9815; 0.3375 0.4918 0.2223; 0.4909 0.7674 0.2162; 0.3258 0.6815 0.4727; 0.4910 0.9022 0.4721; 0.3475 0.5091 0.7262; 0.4854 0.7705 0.7344; 0.3372 0.6644 0.9771; 0.4939 0.9131 0.9806; 0.6636 0.0038 0.2153; 0.8385 0.2307 0.2217; 0.6717 0.1904 0.4680; 0.8509 0.4096 0.4620; 0.6634 0.9996 0.7378; 0.8389 0.2167 0.7298; 0.6824 0.1730 0.9846; 0.8602 0.3982 0.9840; 0.6601 0.4893 0.2388; 0.8191 0.7717 0.2129; 0.6341 0.6578 0.4615; 0.8488 0.9291 0.4785; 0.6645 0.4917 0.7061; 0.8491 0.7683 0.7437; 0.6614 0.6865 0.9819; 0.8451 0.9207 0.9769"}}, "run_times": ["one route's r²SCAN+rVV10 relaxations and elastic bands in our DFT code, with starts and steps from PET-MAD (96 atoms): 820 s on 8 vCPUs (AMD EPYC).", "a search for paths with PET-MAD, and its r²SCAN+rVV10 saddles in our DFT code, 2 runs (96 atoms): 4,502 to 8,865 s each on 8 vCPUs (AMD EPYC, Intel Xeon).", "r²SCAN+rVV10 single points in our DFT code, with a search for lower electronic states and Bader charges (96 atoms): 678 s on 8 vCPUs (AMD EPYC).", "the phases, bands and saddle relaxed again in r²SCAN, in our DFT code, with steps from PET-MAD (96 atoms): 674 s on 8 vCPUs (Intel Xeon).", "r²SCAN single points in our DFT code, with a search for lower electronic states (96 atoms): 520 s on 8 vCPUs (Intel Xeon).", "the phases, bands and saddle relaxed again in PBEsol, in our DFT code, with steps from PET-MAD (96 atoms): 853 s on 8 vCPUs (Intel Xeon).", "PBEsol single points in our DFT code, with a search for lower electronic states (96 atoms): 270 s on 8 vCPUs (Intel Xeon).", "the phases, bands and saddle relaxed again in LDA, in our DFT code, with steps from PET-MAD (96 atoms): 554 s on 8 vCPUs (Intel Xeon).", "LDA single points in our DFT code, with a search for lower electronic states (96 atoms): 268 s on 8 vCPUs (AMD EPYC).", "HSE06 single points in our DFT code, with a search for lower electronic states (96 atoms): 56 s on one H100.", "r²SCAN+rVV10 single points in our DFT code, with a search for lower electronic states and Berry phases (96 atoms): 1,026 s on 8 vCPUs (Intel Xeon).", "r²SCAN single points in our DFT code, with a search for lower electronic states and Berry phases (96 atoms): 669 s on 8 vCPUs (Intel Xeon).", "PBEsol single points in our DFT code, with a search for lower electronic states and Berry phases (96 atoms): 284 s on 8 vCPUs (AMD EPYC).", "LDA single points in our DFT code, with a search for lower electronic states and Berry phases (96 atoms): 464 s on 8 vCPUs (Intel Xeon)."]}